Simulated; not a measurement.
{"formula": "HfV3Ga2N2", "space_group": "P3m1", "property": "Bader charges", "method": {"name": "r²SCAN, with Bader's analysis of the density", "program": "our DFT code", "known_error": "In our tests on over 100 crystals, our DFT code's and VASP's mean charges of an element differed by 0.01 e in the median, and by about 0.3 e at most, in perchlorates, where our DFT code's match a calculation with all the electrons."}, "notes": ["Sites are numbered by element in the order of the structure's list, and are given only where an element's atoms differ by 0.05 e or more.", "A Bader charge is not an oxidation state: in a salt it's usually smaller, and in an alloy it also counts how the atoms share the space.", "Our own script averages the atoms' charges, and gives any maximum of the density on a bond between two like atoms of a non-metal or metalloid to those atoms.", "Electrons between the atoms, as in an electride, count as an atom's unless the density has a maximum there.", "The values leave out spin–orbit coupling.", "The remaining notes are on the crystal's structure and ground state.", "r²SCAN can give a metal moments that are too large, or that the real one lacks, and can choose the wrong order."], "caution": "The crystal's structure or ground state is in some doubt; see the notes after the results.", "structure": {"cell": {"a": 2.998, "c": 13.005}, "sites": [["Hf", "1a", 0, 0, 0], ["V", "1a", 0, 0, 0.3346], ["V", "1b", "1/3", "2/3", 0.4933], ["V", "1b", "1/3", "2/3", 0.8139], ["Ga", "1a", 0, 0, 0.6533], ["Ga", "1b", "1/3", "2/3", 0.1764], ["N", "1c", "2/3", "1/3", 0.4138], ["N", "1c", "2/3", "1/3", 0.8952]], "relaxed_in": "r²SCAN", "starting_structure": "a calculated one from the Open Quantum Materials Database"}, "values": {"mean_charges_e": {"Hf": 1.4, "V": 1.22, "Ga": -0.74, "N": -1.79}, "charges_of_unlike_sites_e": {"Ga1": -0.7, "Ga2": -0.79, "N1": -1.76, "N2": -1.82}, "mean_basin_volumes_Å3": {"Hf": 13.3, "V": 9.8, "Ga": 18.9, "N": 10.3}}, "ground_state": {"method": "r²SCAN", "program": "our DFT code", "energy_above_hull_meV_per_atom": 106, "magnetic_order": "antiferromagnetic", "kind_of_order_is_decided_in_this_method": false}, "notes_on_the_results": {"notes": ["The remaining notes are on the crystal's structure and ground state.", "The magnetic order is undecided, since the lowest states are too close to rank with confidence.", "In its magnetic order, a distortion shifts atoms by up to 0.01 Å, which is averaged out in the structure that is given."]}, "run_times": {"this_property": ["Our DFT code, r²SCAN single point with Bader charges (16 atoms, 512 k-points, spin-polarised): 3.1 min on 16 vCPUs (AMD EPYC)."]}}